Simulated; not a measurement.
{"formula": "Ca2Bi2O2S3", "space_group": "C2/m", "property": "elastic stiffness", "method": {"name": "r²SCAN, from the stresses under strains of about 1% with the atoms relaxed, at 0 K", "program": "dft", "known_error": "In our tests of r²SCAN on semiconductors and insulators without moments, the bulk modulus was typically 6% from the measured one (167 crystals), and the shear modulus 4%, mostly too high (57)."}, "notes": ["The constants are the independent ones, in Voigt's notation, with x along a and y in the plane of a and b.", "The first three moduli are a polycrystal's, as Hill's means of Reuss's and Voigt's bounds, and they give the sound speeds and the Debye temperature. The hydrostatic bulk modulus is a single crystal's, in the limit of zero pressure. The minimum conductivity is Cahill's estimate of what vibrations alone would carry in the same solid fully disordered, at high temperature, and isn't the crystal's.", "An elastically stable crystal can still have unstable vibrations.", "The values leave out spin–orbit coupling.", "The remaining notes are on the crystal's structure and ground state.", "Without spin–orbit coupling, the gap in r²SCAN of a compound of Pb, Bi or Po can be far wider than the real one, as it is in PbTe and Bi₂Te₃.", "With spin–orbit coupling a gap in r²SCAN is usually too narrow, so it needn't be nearer the real one than the gap without."], "caution": "Some of these results are doubtful; see the notes after them.", "structure": {"cell": {"a": 12.805, "b": 3.916, "c": 9.927, "beta": 127.9}, "sites": [["Ca", "4i", 0.1068, 0, 0.361], ["Bi", "4i", 0.292, 0, 0.8559], ["O", "4i", 0.2901, 0, 0.6406], ["S", "2a", 0, 0, 0], ["S", "4i", 0.3955, 0, 0.2637]], "relaxed_in": "r²SCAN", "starting_structure": "a calculated one, made by putting other elements into a structure from the Materials Project or the Crystallography Open Database and relaxing it with the learned potential PET-OMat"}, "values": {"bulk_modulus_GPa": 50.7, "shear_modulus_GPa": 23.9, "young_modulus_GPa": 62.1, "poisson_ratio": 0.3, "elastically_stable": true, "elastic_constants_GPa": {"C11": 92.0, "C12": 44.1, "C13": 34.2, "C22": 123, "C23": 29.9, "C33": 103, "C44": 25.4, "C55": 10.4, "C66": 42.6, "C15": 18.0, "C25": 9.7, "C35": 8.9, "C46": 5.1}, "density_g_per_cm3": 5.3, "hydrostatic_bulk_modulus_GPa": 42.1, "bulk_modulus_bounds_GPa": [42.1, 59.4], "shear_modulus_bounds_GPa": [18.2, 29.7], "universal_anisotropy_index": 3.6, "bulk_over_shear_modulus": 2.12, "young_moduli_along_x_y_z_GPa": [52.3, 100, 87.9], "linear_compressibilities_along_x_y_z_per_TPa": [12.2, 4.49, 7.05], "longitudinal_sound_speed_km_per_s": 3.95, "transverse_sound_speed_km_per_s": 2.13, "mean_sound_speed_km_per_s": 2.37, "debye_temperature_K": 253, "minimum_lattice_thermal_conductivity_W_per_m_K": 0.58}, "ground_state": {"method": "r²SCAN", "program": "dft", "energy_above_hull_meV_per_atom": 13, "magnetic_order": "none"}, "notes_on_the_results": {"notes": ["The crystal is so anisotropic that its polycrystal's moduli are only a rough guide."]}, "run_times": {"this_property": ["r²SCAN relaxation in a fixed cell for the elastic constants, 9 runs (9 atoms, 108 k-points): from 10 s (5 steps) to 19 s (6 steps) on 16 vCPUs (AMD EPYC), summing to 2.0 min."]}}